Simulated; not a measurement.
{"formula": "Ca3Mg", "space_group": "Pm-3m", "property": "plasma frequency and Fermi velocity", "method": {"name": "r²SCAN", "program": "The DFT code and BoltzTraP2 26.3.1", "known_error": "In our tests on 28 metals, its plasma frequencies missed the measured ones by 13% in the median and were mostly too high, most of all in the magnets Fe and FeSn, at 1.7 and 2.6 times the measured."}, "notes": ["BoltzTraP2 interpolated the bands from 344 irreducible k-points. The sums over the Fermi surface are at 300 K, without spin–orbit coupling. The plasma frequency is Drude's, unscreened. All electrons are taken to have one mean free path λ, which isn't calculated. Correlations that make electrons heavier are left out."], "caution": "The crystal's structure or ground state is in some doubt; see the notes after the results.", "structure": {"cell": {"a": 5.279}, "sites": [["Ca", "3c", 0, 0.5, 0.5], ["Mg", "1a", 0, 0, 0]], "relaxed_in": "r²SCAN", "starting_structure": "a calculated one from the Materials Project"}, "values": {"plasma_frequency_eV": 3.98, "rms_fermi_velocity_1e5_m_per_s": 4.55, "resistivity_times_mean_free_path_1e-16_ohm_m2": 15.3}, "ground_state": {"method": "r²SCAN", "program": "dft", "energy_above_hull_meV_per_atom": 42, "magnetic_order": "none"}, "notes_on_the_results": {"notes": ["On their own k-mesh, these sums have 1.07 states per eV and atom at the Fermi level.", "The remaining notes are on the crystal's structure and ground state.", "Another structure of this formula, one from Alexandria in space group P4/mmm, lies 26 meV per atom below the crystal."]}, "run_times": {"this_property": ["r²SCAN single point with band energies, 7 runs (4 atoms, 500 k-points): from 7 s (bands at 28 k-points) to 18 s (bands at 320 k-points) on 4 vCPUs (Intel Xeon), summing to 97 s.", "BoltzTraP2, band interpolation and Boltzmann transport, 4 runs (4 atoms, 6 bands): from 4 s (28 irreducible k-points) to 7 s (344 irreducible k-points) on 4 vCPUs (AMD EPYC), summing to 22 s.", "Together these used 7.9 vCPU-minutes."]}}